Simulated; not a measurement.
{"formula": "LaNiIn", "space_group": "C2/m", "property": "electric field gradients and quadrupole couplings", "method": {"name": "r²SCAN", "program": "our DFT code", "known_error": "In our tests on 74 crystals, 83 quadrupole couplings of various elements lay typically 10% from the measured ones, and within 25% four times in five, though small ones can be far off."}, "notes": ["The gradients are for atoms at rest. Vzz is the tensor's principal value of largest size. A coupling is the size of eQVzz/h, for the isotope's tabulated quadrupole moment Q (Stone, IAEA, INDC(NDS)-0833, 2021).", "Spin–orbit coupling is left out, which can move the gradients at and beside In. In our tests it moved some heavy elements' by next to nothing, and Bi's in Bi₂Se₃ by over half.", "The gradient at Ni is less sure than the known error says. In our repeats of gradients over 0.3 × 10²¹ V/m² that passed our other checks, our DFT code's and VASP's sizes differed by over a quarter at 17 of 48 sites of Ni and 12 of 44 of Ir, against 4% of all others."], "caution": "Some of these results are doubtful; see the notes after them.", "values": {"sites": {"La": {"Vzz_1e21_V_per_m2": -4.86, "asymmetry": 0.83, "isotope": "139La", "quadrupole_coupling_size_MHz": 24.2, "highest_NQR_line_MHz": 4.8}, "Ni": {"Vzz_1e21_V_per_m2": 10.2, "asymmetry": 0.24, "isotope": "61Ni", "quadrupole_coupling_size_MHz": 39.8, "highest_NQR_line_MHz": 20.1}, "In": {"Vzz_1e21_V_per_m2": -8.99, "asymmetry": 0.94, "Vzz_axis": "along b", "isotope": "115In", "quadrupole_coupling_size_MHz": 168, "highest_NQR_line_MHz": 25.9}}}, "structure": {"cell": {"a": 11.88, "b": 4.552, "c": 5.168, "beta": 101.25}, "sites": [["La", "4i", 0.1299, 0, 0.3126], ["Ni", "4i", 0.206, 0, 0.8649], ["In", "4i", 0.4111, 0, 0.1966]], "relaxed_in": "r²SCAN", "starting_structure": "a calculated one from the Open Quantum Materials Database"}, "ground_state": {"method": "r²SCAN", "program": "our DFT code", "energy_above_hull_meV_per_atom": 0, "magnetic_order": "none"}, "notes_on_the_results": {"notes": ["By Löwdin's projections, In's p orbital along the axis of Vzz holds 0.86 electrons, and the two across it 0.76 each on average. These counts move charge from anions to cations, so they compare only between sites with like neighbours, and to about 0.03 electron. In our tests an imbalance of under 0.2 electron followed the gradient poorly.", "At La and Ni, a coarser mesh of k-points may change the gradient by up to a quarter, or by 0.04 × 10²¹ V/m² where it is small.", "Where the asymmetry is near 1, Vzz's sign and axis say little."]}, "run_times": {"this_property": ["Our DFT code, r²SCAN single point with electric field gradients, 2 runs (6 atoms): 26 s (1,536 k-points) and 33 s (3,120 k-points) on 16 vCPUs (AMD EPYC).", "Our DFT code, r²SCAN single point (6 atoms, 720 k-points): 49 s on 4 vCPUs (AMD EPYC).", "Together these used 19 vCPU-minutes."]}}